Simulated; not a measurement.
{"formula": "ScTi2Pt2In3", "space_group": "Amm2", "property": "Bader charges", "method": {"name": "r²SCAN, with Bader's analysis of the density", "program": "our DFT code", "known_error": "In our tests on over 100 crystals, our DFT code's and VASP's mean charges of an element differed by 0.01 e in the median, and by about 0.3 e at most, in perchlorates, where our DFT code's match a calculation with all the electrons."}, "notes": ["A Bader charge is not an oxidation state: in a salt it's usually smaller, and in an alloy it also counts how the atoms share the space.", "Our own script averages the atoms' charges, and gives any maximum of the density on a bond between two like atoms of a non-metal or metalloid to those atoms.", "Electrons between the atoms, as in an electride, count as an atom's unless the density has a maximum there.", "The values leave out spin–orbit coupling."], "structure": {"cell": {"a": 3.211, "b": 12.78, "c": 7.333}, "sites": [["Sc", "2a", 0, 0, 0], ["Ti", "4d", 0, 0.2079, 0.3697], ["Pt", "4e", 0.5, 0.1709, 0.0827], ["In", "2b", 0.5, 0, 0.3506], ["In", "4e", 0.5, 0.1187, 0.6985]], "relaxed_in": "r²SCAN", "starting_structure": "a calculated one from the Open Quantum Materials Database"}, "values": {"mean_charges_e": {"Sc": 1.57, "Ti": 1.42, "Pt": -1.8, "In": -0.27}, "mean_basin_volumes_Å3": {"Sc": 10.8, "Ti": 11.1, "Pt": 24.5, "In": 22.8}}, "ground_state": {"method": "r²SCAN", "program": "our DFT code", "energy_above_hull_meV_per_atom": 14, "magnetic_order": "none"}, "run_times": {"this_property": ["Our DFT code, r²SCAN single point with Bader charges (8 atoms, 600 k-points): 38 s on 4 vCPUs (AMD EPYC)."]}}